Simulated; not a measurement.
{"formula": "PdSbO4", "space_group": "I4_1md", "property": "orbital make-up of the electronic states", "method": {"name": "r²SCAN, with Löwdin's projections of the states", "program": "our DFT code", "known_error": "In our tests on 61 crystals, our DFT code and VASP agreed within 0.05 eV on a centre and 1 point on a share nine times in ten, but another choice of orbitals often changes a share by 10 to 60% of itself, and typically moves a centre by 0.1 eV, or by 0.3 for an early metal's d and 0.7 for a metal's p."}, "notes": ["Our DFT code projects the states on free atoms' orbitals, made orthogonal by Löwdin's method, and our own script averages over energy, so counts and shares are approximate.", "A shell's centre is the mean energy of the middle 80% of its filled states, over all its element's atoms, and its marks are the means around their 10% and 90% points. Its count includes its share of the bonds, so a formally empty shell has one too.", "What a shell has below the lowest energy that is counted, as in the 2s bands of N, O and F, is left out, so its count can be short.", "Energies are from the Fermi level, and states are counted down to −12 eV, or −17 for Sb 5s. A shell may have gaps between its marks, so its centre is a mean and needn't be a level. Weight in a distant band can pull a mark far out, and the centre too.", "Densities of states are of both spins, and are converged to about 5%, except beside narrow peaks and in dips. Those at the Fermi level are averaged over about 0.1 eV, so beside a steep edge they take in its tail.", "The rest of the states lies in shells that aren't named, such as most elements' outer s, or in no orbital, as between the atoms. Most metals' empty p shells aren't projected on, so their neighbours' counts and shares take in part of that weight.", "These states are calculated without spin–orbit coupling, which would split Sb 5p.", "The remaining notes are on the crystal's structure and ground state.", "Without a U, r²SCAN can turn an insulating oxide or halide with moments into a metal.", "r²SCAN can give a metal moments that are too large, or that the real one lacks, and can choose the wrong order."], "structure": {"cell": {"a": 6.613, "c": 6.346}, "sites": [["Pd", "4a", 0, 0, 0], ["Sb", "4a", 0, 0, 0.4894], ["O", "8b", 0, 0.1931, 0.2518], ["O", "8b", 0, 0.1935, 0.7305]], "relaxed_in": "r²SCAN", "starting_structure": "a calculated one from the Open Quantum Materials Database"}, "values": {"filled_shells": {"Pd 4d": {"electrons_per_atom": 8.1, "centre_eV": -3.91, "lower_mark_eV": -7.1, "upper_mark_eV": -1.3}, "Sb 5s": {"electrons_per_atom": 0.7, "centre_eV": -10.04, "lower_mark_eV": -11.4, "upper_mark_eV": -5.7}, "Sb 5p": {"electrons_per_atom": 1.1, "centre_eV": -6.79, "lower_mark_eV": -8.6, "upper_mark_eV": -3.6}, "O 2p": {"electrons_per_atom": 5.0, "centre_eV": -4.72, "lower_mark_eV": -8.0, "upper_mark_eV": -2.1}}, "states_at_the_fermi_level_per_eV_per_atom": 0.12, "mean_states_per_eV_per_atom_in_ranges_from_the_fermi_level": {"−1.5 to 0 eV": 0.25, "−0.3 to 0 eV": 0.12, "0 to 0.3 eV": 0.16, "0 to 1.5 eV": 0.28}, "shares_at_the_fermi_level_percent": {"O 2p": 46, "Pd 4d": 45, "Sb 5p": 2, "the rest": 8}, "states_at_the_fermi_level_per_eV_per_atom_of_its_element": {"Pd 4d": 0.31, "Sb 5s": 0.003, "Sb 5p": 0.012, "O 2p": 0.079}}, "ground_state": {"method": "r²SCAN", "program": "our DFT code", "energy_above_hull_meV_per_atom": 0, "magnetic_order": "ferromagnetic"}, "notes_on_the_results": {"notes": ["Within 1.5 eV of the Fermi level the density of states, per eV and atom and averaged over about 0.1 eV, is highest (0.60) at −1.45 eV. Within 1.5 eV of the Fermi level it is lowest (0.092) at −0.95 eV."]}, "run_times": {"this_property": ["Our DFT code, r²SCAN single point with density of states (12 atoms, 8×8×8 k-mesh, 14×14×14 k-mesh for the density of states, spin-polarised): 56 s on 16 vCPUs (AMD EPYC)."]}}